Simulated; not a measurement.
{"formula": "Y6O5F8", "space_group": "P2_12_12", "property": "electric field gradients and quadrupole couplings", "method": {"name": "r²SCAN", "program": "dft", "known_error": "In our tests on 74 crystals, 83 quadrupole couplings of various elements lay typically 10% from the measured ones, and within 25% four times in five, though small ones can be far off."}, "notes": ["The gradients are for atoms at rest. Vzz is the tensor's principal value of largest size. A coupling is the size of eQVzz/h, for the isotope's tabulated quadrupole moment Q (Stone, IAEA, INDC(NDS)-0833, 2021). A site's number counts its element's sites in the structure's order.", "The remaining notes are on the crystal's structure and ground state.", "The gap in r²SCAN is typically 20 to 30% too narrow, by our tests."], "caution": "Some of these results are doubtful; see the notes after them.", "structure": {"cell": {"a": 5.533, "b": 33.085, "c": 5.429}, "sites": [["Y", "2a", 0, 0, 0.2054], ["Y", "2b", 0, 0.5, 0.2163], ["Y", "4c", 0.0077, 0.1643, 0.2095], ["Y", "4c", 0.0191, 0.9176, 0.7886], ["Y", "4c", 0.0236, 0.5827, 0.8018], ["Y", "4c", 0.0419, 0.7494, 0.776], ["Y", "4c", 0.0337, 0.3348, 0.2131], ["O", "4c", 0.228, 0.0421, 0.9817], ["O", "4c", 0.2277, 0.4582, 0.9926], ["O", "4c", 0.2375, 0.2896, 0.9622], ["O", "4c", 0.2426, 0.6277, 0.0338], ["O", "4c", 0.2428, 0.8747, 0.0203], ["F", "4c", 0.0837, 0.2498, 0.3866], ["F", "4c", 0.1074, 0.8149, 0.5914], ["F", "4c", 0.1247, 0.6858, 0.5943], ["F", "4c", 0.1408, 0.1117, 0.4417], ["F", "4c", 0.1487, 0.386, 0.4628], ["F", "4c", 0.1748, 0.9626, 0.5155], ["F", "4c", 0.174, 0.5375, 0.5256], ["F", "4c", 0.2373, 0.2085, 0.9521]], "relaxed_in": "r²SCAN", "starting_structure": "a calculated one from the Materials Project"}, "values": {"sites": {"Y1": {"Vzz_1e21_V_per_m2": -3.74, "asymmetry": 0.61}, "Y2": {"Vzz_1e21_V_per_m2": -2.98, "asymmetry": 0.66}, "Y3": {"Vzz_1e21_V_per_m2": 9.09, "asymmetry": 0.02}, "Y4": {"Vzz_1e21_V_per_m2": -3.35, "asymmetry": 0.73}, "Y5": {"Vzz_1e21_V_per_m2": -4.44, "asymmetry": 0.89}, "Y6": {"Vzz_1e21_V_per_m2": 7.46, "asymmetry": 0.7}, "Y7": {"Vzz_1e21_V_per_m2": -3.24, "asymmetry": 0.76}, "O1": {"Vzz_1e21_V_per_m2": 1.02, "asymmetry": 0.96, "Vzz_axis": "at 78° to its shortest bond (to Y)", "isotope": "17O", "quadrupole_coupling_size_MHz": 0.629, "highest_NQR_line_MHz": 0.167}, "O2": {"Vzz_1e21_V_per_m2": 1.04, "asymmetry": 0.82, "Vzz_axis": "at 79° to its shortest bond (to Y)", "isotope": "17O", "quadrupole_coupling_size_MHz": 0.646, "highest_NQR_line_MHz": 0.176}, "O3": {"Vzz_1e21_V_per_m2": -0.41, "asymmetry": 0.57, "Vzz_axis": "at 42° to its shortest bond (to Y)", "isotope": "17O", "quadrupole_coupling_size_MHz": 0.254, "highest_NQR_line_MHz": 0.072}, "O4": {"Vzz_1e21_V_per_m2": 0.87, "asymmetry": 0.91, "Vzz_axis": "at 85° to its shortest bond (to Y)", "isotope": "17O", "quadrupole_coupling_size_MHz": 0.539, "highest_NQR_line_MHz": 0.145}, "O5": {"Vzz_1e21_V_per_m2": 0.91, "asymmetry": 0.64, "Vzz_axis": "at 89° to its shortest bond (to Y)", "isotope": "17O", "quadrupole_coupling_size_MHz": 0.566, "highest_NQR_line_MHz": 0.159}, "F1": {"Vzz_1e21_V_per_m2": 2.92, "asymmetry": 0.56}, "F2": {"Vzz_1e21_V_per_m2": -2.56, "asymmetry": 0.62}, "F3": {"Vzz_1e21_V_per_m2": -3.39, "asymmetry": 0.65}, "F4": {"Vzz_1e21_V_per_m2": -2.49, "asymmetry": 0.34}, "F5": {"Vzz_1e21_V_per_m2": -2.18, "asymmetry": 0.79}, "F6": {"Vzz_1e21_V_per_m2": -1.49, "asymmetry": 0.91}, "F7": {"Vzz_1e21_V_per_m2": -1.56, "asymmetry": 0.77}, "F8": {"Vzz_1e21_V_per_m2": -1.29, "asymmetry": 0.12}}}, "ground_state": {"method": "r²SCAN", "program": "dft", "energy_above_hull_meV_per_atom": 13, "magnetic_order": "none"}, "notes_on_the_results": {"notes": ["By Löwdin's projections, O1's p orbital along the axis of Vzz holds 1.67 electrons, and the two across it 1.68 each on average; O2's p orbital along the axis of Vzz holds 1.67 electrons, and the two across it 1.68 each on average; O5's p orbital along the axis of Vzz holds 1.67 electrons, and the two across it 1.67 each on average. These counts move charge from anions to cations, so they compare only between sites with like neighbours, and to about 0.03 electron. In our tests an imbalance of under 0.2 electron followed the gradient poorly.", "Where the asymmetry is near 1, Vzz's sign and axis say little."]}, "run_times": {"this_property": ["r²SCAN single point with electric field gradients (76 atoms, 48 k-points): 2.2 min on 16 vCPUs (Intel Xeon).", "r²SCAN single point (76 atoms, 48 k-points): 4.6 min on 16 vCPUs (Intel Xeon).", "Together these used 1.8 vCPU-hours."]}}